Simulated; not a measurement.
{"formula": "K5Te3", "space_group": "I4/m", "property": "refractive index and optical absorption", "method": {"name": "r²SCAN+rVV10 by independent particles, moved to HSE06's gap, without excitons, local fields, phonons or spin–orbit coupling", "program": "dft", "known_error": "In our tests on 54 crystals with direct gaps over 1.2 eV, it missed the refractive index measured below the gap by 3% on average, while Abbe numbers were about a quarter too high, and absorption near the edge was often only half the measured."}, "notes": ["Local fields, which are strong in a molecule or a molecular ion, would lower the index most along its bonds, and can halve the birefringence. If p, d or f levels of Te form a band edge, spin–orbit coupling mixes them, which can brighten a weak or forbidden transition, though not one that parity forbids, and can shrink the spread between polarisations.", "Coordinates of k are in the reciprocal axes of the conventional cell."], "caution": "Some of these results are doubtful; see the notes after them.", "values": {"refractive_index_at_long_wavelengths": 2.1, "electronic_permittivity": 4.43, "refractive_index_at_589_nm": 2.27, "refractive_index_at_589_nm_by_polarisation": {"across c": 2.09, "along c": 2.59}, "birefringence_at_long_wavelengths": 0.301, "birefringence_at_589_nm": 0.493, "abbe_number": null, "onset_of_direct_absorption_at_1_per_μm_eV": 2.83, "onset_above_band_gap_eV": 1.95, "onset_of_direct_absorption_at_10_per_μm_eV": 2.86, "direct_absorption_at_589_nm_per_μm": 0.35, "efficiency_of_an_ideal_solar_cell_0.5_μm_thick_by_direct_absorption_percent": 7.5}, "structure": {"cell": {"a": 13.618, "c": 6.384}, "sites": [["K", "4d", 0, 0.5, 0.25], ["K", "8h", 0.088, 0.2191, 0], ["K", "8h", 0.2749, 0.4094, 0], ["Te", "4e", 0, 0, 0.2797], ["Te", "8h", 0.1558, 0.6561, 0]], "relaxed_in": "r²SCAN+rVV10", "starting_structure": "a measured one from the Crystallography Open Database"}, "ground_state": {"method": "r²SCAN+rVV10", "program": "dft", "energy_above_hull_meV_per_atom": 0, "magnetic_order": "none"}, "notes_on_the_results": {"notes": ["Every transition is moved up by 0.47 eV, which makes the least direct gap 0.96 eV, as in HSE06. The band gap in HSE06 is 0.89 eV, and without phonons nothing is absorbed between the two.", "The transition across r²SCAN+rVV10's least direct gap, at a point near k = (0, 0, 0.5), is forbidden or nearly so: its Kane energy 2|p|²/m is under 0.01 eV. The first transition at that point whose mean Kane energy is 1 eV or more lies 1.92 eV higher.", "Direct absorption that is under 1 per μm, but can still matter in a thick piece, begins at the least direct gap of 0.96 eV.", "Some polarisation reaches 1 per μm at 2.83 eV, and at 3.22 eV all of them do, a spread of 0.40 eV. By axis, it is first reached at 3.22 eV across c and 2.83 eV along c.", "Up to 8 eV, the mean ε₂, smoothed, has peaks of 3.9 at 3.0 eV, 7.4 at 5.0 eV, 7.6 at 5.5 eV and 5.8 at 6.6 eV.", "Light of 589 nm lies above the direct gap, so the index there is the real part of a complex one, which we haven't tested and which can change fast with the wavelength. The mean index rises by 0.2246 from 656 to 486 nm, for an Abbe number of 5.7, which doesn't count, since the crystal absorbs at or near those wavelengths.", "Sunlight (AM1.5G) offers 52.1 mA/cm² above the band gap of 0.89 eV, of which a film 500 nm thick on a mirror, with no reflection at its front, absorbs 14.3 by direct transitions. With only the radiative loss of a perfect absorber with that gap, a film's efficiency would be 7.5%.", "Spin–orbit coupling, which is left out, narrows the least direct gap by 0.07 eV, and may move the onsets by as much.", "The onsets share the error of HSE06's gap. In our tests on 27 semiconductors to which it gave under 1 eV, HSE06 missed the measured gap by 0.2 eV on average.", "The remaining notes are on the crystal's structure and ground state.", "In r²SCAN+rVV10, a gap as narrow as this crystal's is often half the real one, or less."]}, "run_times": {"this_property": ["HSE06 single point with band energies (16 atoms, 24 k-points, bands at 3 k-points): 34 s on 32 vCPUs (Intel Xeon).", "r²SCAN+rVV10 single point with independent-particle optics, 2 runs (16 atoms, 81 k-points): 22 s (1 k-point for the optics, 22 empty bands) and 7.3 min (100 empty bands) on 16 vCPUs (AMD EPYC).", "Together these used 2.4 vCPU-hours."]}}